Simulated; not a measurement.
{"formula": "CaRhBi", "space_group": "Pnma", "property": "electric field gradients and quadrupole couplings", "method": {"name": "r²SCAN", "program": "dft", "known_error": "In our tests on 74 crystals, 83 quadrupole couplings of various elements lay typically 10% from the measured ones, and within 25% four times in five, though small ones can be far off."}, "notes": ["The gradients are for atoms at rest. Vzz is the tensor's principal value of largest size. A coupling is the size of eQVzz/h, for the isotope's tabulated quadrupole moment Q (Stone, IAEA, INDC(NDS)-0833, 2021, and for Bi arXiv:2503.19488). The gradients are calculated with harder PAW data than usual, which can change the gradients at elements other than Bi by about a tenth.", "Spin–orbit coupling is left out, which can move the gradients at and beside Bi. In our tests it moved some heavy elements' by next to nothing, and Bi's in Bi₂Se₃ by over half."], "caution": "Some of these results are doubtful; see the notes after them.", "structure": {"cell": {"a": 7.41, "b": 4.711, "c": 7.948}, "sites": [["Ca", "4c", 0.0148, 0.25, 0.1987], ["Rh", "4c", 0.3052, 0.25, 0.9133], ["Bi", "4c", 0.1873, 0.25, 0.5876]], "relaxed_in": "r²SCAN", "starting_structure": "a calculated one, made by putting other elements into a structure from the Materials Project or the Crystallography Open Database and relaxing it with the learned potential PET-OMat"}, "values": {"sites": {"Ca": {"Vzz_1e21_V_per_m2": 0.23, "asymmetry": 0.23, "isotope": "43Ca", "quadrupole_coupling_size_MHz": 0.231, "highest_NQR_line_MHz": 0.049}, "Rh": {"Vzz_1e21_V_per_m2": 6.35, "asymmetry": 0.15}, "Bi": {"Vzz_1e21_V_per_m2": 30.0, "asymmetry": 0.01, "Vzz_axis": "along a (towards a neighbouring Rh)", "isotope": "209Bi", "quadrupole_coupling_size_MHz": 306, "highest_NQR_line_MHz": 51.0}}}, "ground_state": {"method": "r²SCAN", "program": "dft", "energy_above_hull_meV_per_atom": 21, "magnetic_order": "none"}, "notes_on_the_results": {"notes": ["Among the atoms of Bi, Vzz lies along 2 different directions.", "By Löwdin's projections, Bi's p orbital along the axis of Vzz holds 1.14 electrons, and the two across it 1.22 each on average. These counts move charge from anions to cations, so they compare only between sites with like neighbours, and to about 0.03 electron. In our tests an imbalance of under 0.2 electron followed the gradient poorly.", "At Ca and Rh, a coarser mesh of k-points may change the gradient by up to a quarter, or by 0.04 × 10²¹ V/m² where it is small."]}, "run_times": {"this_property": ["r²SCAN single point with electric field gradients, 2 runs (12 atoms, 800 eV cutoff): 28 s (320 k-points) and 59 s (672 k-points) on 16 vCPUs (AMD EPYC).", "r²SCAN single point (12 atoms, 320 k-points): 16 s on 16 vCPUs (AMD EPYC).", "Together these used 27 vCPU-minutes."]}}